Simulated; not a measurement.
{"material": "amorphous B₄₃Al₂₇Si₂₃P₇ oxide", "family": "silicate glasses and oxynitrides", "design": {"base": "B", "second": "Al", "second_percent": 27, "third": "Si", "third_percent": 23, "fourth": "P", "fourth_percent": 7, "nitrogen": 0}, "nominal_atomic_percent": {"Al": 10.06, "B": 16.01, "O": 62.76, "P": 2.61, "Si": 8.57}, "method": "The learned potential PET-MAD-S 1.6 cooled 6 melts of about 99 atoms (starting temperature 3500 to 4400 K) at 96 to 120 K/ps, with its pressure corrected to DFT's, to 45% of their starting temperature, and then to 300 K in a few ps. r²SCAN+rVV10 then relaxed each glass's atoms and volume at 0 K. Springs kept the hot anions from pairing. So fast a quench leaves more disorder than a real glass has, and the composition may really crystallise or unmix. VASP then calculated the cells in r²SCAN+rVV10 at one k-point, without spin. A cell counts as relaxed if no force is over 0.15 eV/Å. A learned potential proposes how the ions follow a strain or a field, and directions in which it slides are pinned. That can leave one cell's modulus a fifth too high. The moduli are Voigt's averages, an upper bound. Neighbours are counted within 1.32 times the cation's usual distance to its three nearest anions, and their means are over the cations. The mean bond length averages each kind of bond's median. The formation energy is from the elements' crystals and molecules, whose runs had their own cutoff and k-meshes, with no correction. The electrons' responses are plain r²SCAN's. The spectrum is of independent electrons on a finer mesh, with the empty bands raised by HSE06's shift. Tauc's line is fitted where α is 30,000 to 200,000 per cm, and no gap is given where it ends well below the cells' lowest transitions. The index is at 633 nm, from ε∞ in a finite field, with that spectrum's dispersion.", "check_against_measurements": {"summary": "Against measurements on dense films and bulk glasses of oxides and oxynitrides, this method's mean error, and its root-mean-square error in a change, were: density 1% low and 5% (45 cases); Young's modulus 18% low and 21% (29 cases); index 1% high and 3% (34 cases); dielectric constant κ 3% low and 37% (76 cases); Tauc gap 13% low and 23% (31 cases, and 1 with no value). Over amorphous materials of all sorts, they were 1% high and 2% for 50 bond lengths, and 1% high and 13% for 53 coordination numbers. No formation energy or thermal conductivity was compared.", "properties": {"density": {"bar": "met", "least_change_taken_as_resolved": "12%"}, "Young's modulus": {"bar": "missed, with an error in a change of 21% (23% among films), against a bar of 11% and 64% for predicting no change", "least_change_taken_as_resolved": "26%"}, "refractive index": {"bar": "missed, with an error in a change of 4.1% among films, against a bar of 3.5% and 19% for predicting no change", "least_change_taken_as_resolved": "7%"}, "dielectric constant κ": {"bar": "missed, with an error in a change of 37% (45% among films), against a bar of 15% and 90% for predicting no change", "least_change_taken_as_resolved": "57%"}, "Tauc gap": {"bar": "missed, with an error in a change of 23%, against a bar of 9% and 39% for predicting no change", "least_change_taken_as_resolved": "26%"}, "mean bond length": {"bar": "missed, with an error in a change of 2.7% among films, against a bar of 2% and 22% for predicting no change", "least_change_taken_as_resolved": "4%"}, "mean coordination number": {"bar": "missed, with an error in a change of 13% (15% among films), against a bar of 10% and 69% for predicting no change", "least_change_taken_as_resolved": "17%"}}}, "density_g_per_cm3": {"mean": 2.168, "standard_error": 0.038, "cells": 6}, "youngs_modulus_gpa": {"mean": 48.446, "standard_error": 3.944, "cells": 4}, "refractive_index": {"mean": 1.483, "standard_error": 0.011, "cells": 4}, "static_dielectric_constant": {"mean": 4.416, "standard_error": 0.216, "cells": 4}, "tauc_gap_ev": {"mean": 7.424, "standard_error": 0.055, "cells": 4}, "mean_coordination": {"mean": 3.652, "standard_error": 0.028, "cells": 6}, "mean_bond_length_angstrom": {"mean": 1.568, "standard_error": 0.003, "cells": 6}, "formation_energy_ev_per_atom": {"mean": -2.777, "standard_error": 0.004, "cells": 6}, "reuss_lower_bound_on_youngs_modulus_gpa": 36.403, "neighbours": {"Al": {"O": {"number": 4.217, "median_distance_angstrom": 1.763}}, "B": {"O": {"number": 3.053, "median_distance_angstrom": 1.37}}, "O": {"Al": {"number": 0.68, "median_distance_angstrom": 1.763}, "B": {"number": 0.78, "median_distance_angstrom": 1.37}, "P": {"number": 0.161, "median_distance_angstrom": 1.528}, "Si": {"number": 0.548, "median_distance_angstrom": 1.618}}, "P": {"O": {"number": 4.0, "median_distance_angstrom": 1.528}}, "Si": {"O": {"number": 4.0, "median_distance_angstrom": 1.618}}}, "spectrum": {"note": "Near and below the gap it includes the defect states that so fast a quench leaves.", "photon_energy_ev": [6.4, 6.9, 7.4, 7.9, 8.4, 8.9, 9.4, 9.9, 10.4], "epsilon_2": [0.001, 0.01, 0.044, 0.093, 0.218, 0.459, 0.859, 1.318, 1.601]}, "notes_on_the_results": {"remarks": ["Cell 3 gave no elastic constants. They came out unstable, which this method's noise can cause.", "Cell 4 gave no elastic constants. They came out unstable, which this method's noise can cause.", "HSE06's highest filled and lowest empty levels at Γ, which may be a defect's, lie 6.55, 5.91, 6.69, 6.62 eV apart in the cells. It puts the six levels on each side of the gap 1.13 eV further apart, on average, than r²SCAN does.", "Tauc's line is fitted to the cells' mean r²SCAN spectrum of independent electrons, raised by that much, where α is 30,000 to 200,000 cm⁻¹. α first reaches 10,000 cm⁻¹ at 7.45 eV and 100,000 cm⁻¹ at 8.85 eV.", "The cells' own indices are 1.506, 1.494, 1.454, 1.477, and those cells' mean density is 2.156 g/cm³."]}, "run_times": ["melt and quench on the learned potential PET-MAD-S 1.6 (with VASP's single points, to correct its pressure), 6 runs (97 to 102 atoms): 4,190 to 7,507 s each on 4 vCPUs (AMD EPYC).", "r²SCAN+rVV10 relaxation in VASP, 6 runs (97 to 102 atoms): 303 to 763 s each on 16 vCPUs (AMD EPYC, Intel Xeon).", "r²SCAN response to a field in VASP, 4 runs (97 to 102 atoms): 1,028 to 1,843 s each on 16 vCPUs (AMD EPYC, Intel Xeon).", "r²SCAN response to a field in VASP (again, by damped steps, as the Born charges had missed their sum rule), 4 runs (97 to 102 atoms): 1,520 to 2,591 s each on 16 vCPUs (AMD EPYC).", "r²SCAN+rVV10 force constants in VASP, 4 runs (97 to 102 atoms): 680 to 844 s each on 16 vCPUs (AMD EPYC).", "r²SCAN+rVV10 elastic constants in VASP, 4 runs (97 to 99 atoms): 855 to 1,152 s each on 16 vCPUs (AMD EPYC).", "HSE06 levels in VASP, 4 runs (97 to 102 atoms): 69 to 139 s each on 16 vCPUs (AMD EPYC, Intel Xeon).", "r²SCAN optical spectrum in VASP, 4 runs (97 to 102 atoms): 273 to 732 s each on 16 vCPUs (AMD EPYC, Intel Xeon).", "r²SCAN+rVV10 elastic constants in VASP, with no result, 2 runs: 1,095 to 1,283 s each on 16 vCPUs (AMD EPYC)."]}